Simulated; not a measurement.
{"formula": "BiSbTe2S", "space_group": "R3m", "property": "lattice thermal conductivity", "of": {"temperature_K": 300}, "method": {"name": "the phonons' Boltzmann equation with three-phonon, four-phonon and isotope scattering, and wave-like tunnelling between branches, on forces from r²SCAN+rVV10", "program": "The DFT code, phono3py 4.13 and FourPhonon 1.3, with our own scripts for the force constants", "known_error": "In our test of r²SCAN+rVV10 near 300 K on 14 crystals of layers or chains, and none of molecules, it was typically a factor of 1.4 from the measured value, and mostly too high."}, "notes": ["Bi and Sb are ordered here on sites with like surroundings, over which a real sample may mix them at random. The conductivity is the ordered model's. Scattering by disorder is left out, so the disordered alloy's may be several times lower, above all where it mixes unlike masses.", "The conductivity is a mean over directions, for the perfect lattice as it is at 0 K, whether or not that survives to this temperature.", "The force constants were fitted to the forces in 166 randomly displaced supercells, with Born charges found by perturbation theory with r²SCAN.", "Across weak bonds the value is the least sure: in three layered crystals, other random supercells moved it by 11 to 24%, and the ratio of the best direction to the worst by up to 37%.", "The strongest bonds set the cubic forces' share, which says little of a loosely held atom.", "The carriers' medians are weighted by the heat that each mode carries, and that of the free path needn't be the product of the other two. These medians follow whichever modes still carry the heat, so more scattering can raise them.", "The carriers' speed along a direction is only its part that way, and the figures that name no direction are of the mean.", "Branches are counted from the lowest at each wavevector.", "The phonons' mesh has 2,601 wavevectors, and a listed mode's share of the heat is that of all its equivalent wavevectors together. The modes nearest Γ also stand for the longer waves that the mesh misses, so their shares, and those of the lowest frequencies, depend on the mesh.", "Tunnelling between branches is in the conductivity, and is left out of the shares of the heat and of the medians.", "An element's sites are numbered in the order in which the structure lists them.", "Wavevectors q are in the reciprocal axes of the conventional cell.", "The vibrations are calculated without spin–orbit coupling, which can shift them with such heavy atoms.", "The remaining notes are on the crystal's structure and ground state.", "The ground state's two gaps alone don't show whether spin–orbit coupling has inverted the bands.", "Without spin–orbit coupling, the gap in r²SCAN+rVV10 of a compound of Pb, Bi or Po can be far wider than the real one, as it is in PbTe and Bi₂Te₃.", "With spin–orbit coupling a gap in r²SCAN+rVV10 is usually too narrow, unless the bands are inverted, so it needn't be nearer the real one than the gap without."], "caution": "Some of these results are doubtful; see the notes after them.", "values": {"conductivity_W_per_m_K": 1.5, "conductivity_by_axis_W_per_m_K": {"a": 1.9, "b": 1.9, "c": 0.52}, "isotopically_pure_conductivity_W_per_m_K": 1.5, "conductivity_in_100_nm_grains_W_per_m_K": 1.1, "conductivity_by_axis_within_one_100_nm_grain_W_per_m_K": {"a": 1.5, "b": 1.5, "c": 0.29}, "frequency_below_which_heat_is_carried_in_100_nm_grains_cm-1": {"50%": 37, "90%": 124}, "percent_of_heat_by_the_lowest_three_branches_in_100_nm_grains": 64, "lattice_thermal_diffusivity_mm2_per_s": 1.1, "isochoric_heat_capacity_MJ_per_m3_K": 1.31, "heat_carriers": {"median_free_path_nm": 22, "median_speed_km_per_s": 1.5, "median_lifetime_ps": 15, "percent_of_heat_capacity_that_carries_half_the_heat": 1.4}, "heat_carriers_along_the_best_direction": {"median_speed_km_per_s": 1.2, "median_lifetime_ps": 12, "percent_of_heat_capacity_that_carries_half_the_heat": 1.2}, "heat_carriers_along_the_worst_direction": {"median_speed_km_per_s": 1.0, "median_lifetime_ps": 64, "percent_of_heat_capacity_that_carries_half_the_heat": 0.06}, "frequency_below_which_heat_is_carried_cm-1": {"50%": 29, "90%": 109}, "percent_of_heat_by_frequency_cm-1": {"0 to 20": 33, "20 to 40": 32, "40 to 60": 13, "60 to 80": 6, "80 to 100": 3, "100 to 120": 4, "120 to 140": 3, "140 to 160": 1, "over 160": 4}, "percent_of_heat_by_branch": {"1": 25, "2": 24, "3": 24, "4": 3, "5": 5, "6": 3, "7 to 15": 15}, "modes_that_carry_the_most_heat": [{"branch": 3, "at": "q = (1/17, 0, 0)", "equivalent_wavevectors": 6, "frequency_cm-1": 18, "speed_km_per_s": 3.3, "lifetime_ps": 36, "percent_of_heat": 3.7}, {"branch": 3, "at": "q = (1/17, 0, 1/3)", "equivalent_wavevectors": 6, "frequency_cm-1": 18, "speed_km_per_s": 3.0, "lifetime_ps": 41, "percent_of_heat": 2.8}, {"branch": 1, "at": "q = (1/17, 0, 0)", "equivalent_wavevectors": 6, "frequency_cm-1": 8, "speed_km_per_s": 1.7, "lifetime_ps": 100, "percent_of_heat": 2.8}, {"branch": 3, "at": "q = (0, 0, 1/3)", "equivalent_wavevectors": 2, "frequency_cm-1": 8, "speed_km_per_s": 2.1, "lifetime_ps": 230, "percent_of_heat": 2.2}, {"branch": 3, "at": "q = (0, 1/17, 1/3)", "equivalent_wavevectors": 6, "frequency_cm-1": 20, "speed_km_per_s": 3.0, "lifetime_ps": 30, "percent_of_heat": 2.1}, {"branch": 2, "at": "q = (1/17, 0, 0)", "equivalent_wavevectors": 6, "frequency_cm-1": 11, "speed_km_per_s": 2.0, "lifetime_ps": 54, "percent_of_heat": 2.0}, {"branch": 1, "at": "q = (0, 1/17, 1/3)", "equivalent_wavevectors": 6, "frequency_cm-1": 9, "speed_km_per_s": 1.4, "lifetime_ps": 140, "percent_of_heat": 2.0}, {"branch": 2, "at": "q = (0, 1/17, 1/3)", "equivalent_wavevectors": 6, "frequency_cm-1": 10, "speed_km_per_s": 1.7, "lifetime_ps": 75, "percent_of_heat": 1.7}], "heat_capacity_weighted_anharmonic_linewidth_percent_of_frequency": 4.2, "cubic_forces_at_classical_thermal_displacements_percent_of_harmonic": 19, "four_phonon_percent_of_heat_carrying_phonons_scattering": 11, "tunnelling_percent_of_conductivity": 11}, "structure": {"cell": {"a": 4.206, "c": 30.29}, "sites": [["Bi", "3a", 0, 0, 0], ["Sb", "3a", 0, 0, 0.2211], ["Te", "3a", 0, 0, 0.3928], ["Te", "3a", 0, 0, 0.8311], ["S", "3a", 0, 0, 0.6092]], "relaxed_in": "r²SCAN+rVV10", "starting_structure": "a calculated one, made by putting other elements into a structure from the Materials Project or the Crystallography Open Database and relaxing it with the learned potential PET-OMat"}, "ground_state": {"method": "r²SCAN+rVV10", "program": "dft", "energy_above_hull_meV_per_atom": 5, "magnetic_order": "none"}, "notes_on_the_results": {"notes": ["The conductivity would be 13% higher without four-phonon scattering, and 1% lower in the relaxation-time approximation.", "Our own correction for the longest sound waves, which phono3py's mesh samples poorly, gives 9% of the conductivity.", "The grains' walls are taken to scatter every phonon. The conductivity in grains includes 0.15 W/(m K) of tunnelling, which was calculated again with the walls' scattering added to the modes' widths. The values by axis within one grain include tunnelling.", "Tunnelling isn't calculated again for the mean values without four-phonon scattering and with one isotope of each element, but is held at 0.16 W/(m K).", "By the fitted force constants, the lowest optical mode at Γ is 38 cm⁻¹, moving the atoms mostly perpendicular to c, with 39% of its kinetic energy on Sb, 33% on Te (20% on Te2 and 13% on Te1) and 28% on Bi; and the lowest mode of the waves that double the cell, at q = (0, 0, 3/2), is 14 cm⁻¹, moving the atoms mostly perpendicular to c, with 37% of its kinetic energy on Bi, 36% on Te (18% on Te2 and 17% on Te1) and 24% on Sb. Under 40 cm⁻¹ the fit can be off by tens of cm⁻¹, and can hide a weak instability. A mode can be low because its atoms are heavy, so these shares needn't show which atom is held most loosely.", "At 300 K its phonons are strongly damped. Heat then also shifts their frequencies, which is left out, and can change the value by a third or more.", "A separate calculation of its harmonic spectrum, by frozen waves, found no imaginary mode at its own wavevectors.", "The remaining notes are on the crystal's structure and ground state.", "The crystal's relaxation moved far from the starting structure."]}, "run_times": {"this_property": ["Drawing of randomly displaced supercells: 1 s on 4 vCPUs (Intel Xeon).", "r²SCAN+rVV10 single point, 170 runs: from 12 s (20 atoms, 3×3×3 k-mesh) to 38 s (30 atoms, 36 k-points) on 16 vCPUs, summing to 66 min.", "r²SCAN DFPT permittivity and Born charges with their ground state (5 atoms, 338 k-points, further k-points of its own for the field's response): 49 s on 16 vCPUs (AMD EPYC).", "phono3py and FourPhonon, phonon Boltzmann transport with three-phonon scattering and randomly sampled four-phonon processes, after a fit of force constants to given forces (5 atoms, 2,601 three-phonon q-points): 4.1 min on 16 vCPUs (Intel Xeon).", "Together these used 19 vCPU-hours."]}}